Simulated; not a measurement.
{"formula": "LaCuO2", "space_group": "P6_3/mmc", "property": "elastic stiffness", "method": {"name": "r²SCAN, from the stresses under strains of about 1% with the atoms relaxed, at 0 K", "program": "dft", "known_error": "In our tests of r²SCAN on semiconductors and insulators without moments, the bulk modulus was typically 6% from the measured one (167 crystals), and the shear modulus 4%, mostly too high (57)."}, "notes": ["The constants are the independent ones, in Voigt's notation, with x along a and y in the plane of a and b.", "The first three moduli are a polycrystal's, as Hill's means of Reuss's and Voigt's bounds, and they give the sound speeds and the Debye temperature. The hydrostatic bulk modulus is a single crystal's, in the limit of zero pressure. The minimum conductivity is Cahill's estimate of what vibrations alone would carry in the same solid fully disordered, at high temperature, and isn't the crystal's.", "An elastically stable crystal can still have unstable vibrations.", "The remaining notes are on the crystal's structure and ground state.", "r²SCAN binds monovalent Cu in oxides too weakly against divalent Cu and the metal, by about 0.1 eV for each Cu atom in our test against measurement. So it makes Cu₂O unstable against CuO and Cu, though the real one is stable.", "r²SCAN puts Cu's and Ag's filled d levels too high, so such a compound's gap is typically 0.8 to 1.5 eV too narrow, and can close."], "caution": "Some of these results are doubtful; see the notes after them.", "values": {"bulk_modulus_GPa": 108, "shear_modulus_GPa": 26.6, "young_modulus_GPa": 73.8, "poisson_ratio": 0.39, "elastically_stable": true, "elastic_constants_GPa": {"C11": 162, "C12": 70.0, "C13": 78.2, "C33": 206, "C44": 10.5}, "density_g_per_cm3": 5.38, "hydrostatic_bulk_modulus_GPa": 107, "bulk_modulus_bounds_GPa": [107, 109], "shear_modulus_bounds_GPa": [19.7, 33.5], "universal_anisotropy_index": 3.5, "bulk_over_shear_modulus": 4.06, "young_moduli_along_x_y_z_GPa": [120, 120, 153], "linear_compressibilities_along_x_y_z_per_TPa": [3.6, 3.6, 2.13], "longitudinal_sound_speed_km_per_s": 5.17, "transverse_sound_speed_km_per_s": 2.22, "mean_sound_speed_km_per_s": 2.51, "debye_temperature_K": 285, "minimum_lattice_thermal_conductivity_W_per_m_K": 0.78}, "measured": ["Measured on CuLaO2 (delafossite, rhombohedral, R-3m): bulk modulus 154 GPa (powder, high-pressure XRD).", "Measured on CuLaO2 (delafossite, R-3m): bulk modulus 154 GPa (powder, 298 K, 3rd-order Birch-Murnaghan fit, high-pressure XRD)."], "structure": {"cell": {"a": 3.851, "c": 11.267}, "sites": [["La", "2a", 0, 0, 0], ["Cu", "2c", "1/3", "2/3", 0.25], ["O", "4f", "1/3", "2/3", 0.0907]], "relaxed_in": "r²SCAN", "starting_structure": "a calculated one from the Open Quantum Materials Database"}, "ground_state": {"method": "r²SCAN", "program": "dft", "energy_above_hull_meV_per_atom": 19, "magnetic_order": "none"}, "notes_on_the_results": {"notes": ["The crystal is so anisotropic that its polycrystal's shear modulus, and what follows from that, is only a rough guide."]}, "run_times": {"this_property": ["r²SCAN relaxation in a fixed cell for the elastic constants, 3 runs (8 atoms, 192 k-points): from 11 s (1 step) to 16 s (3 steps) on 4 vCPUs (AMD EPYC), summing to 42 s.", "r²SCAN relaxation in a fixed cell for the elastic constants, 2 runs (8 atoms, 192 k-points): 8 s (3 steps) and 14 s (4 steps) on 16 vCPUs (AMD EPYC).", "Together these used 8.7 vCPU-minutes."]}}